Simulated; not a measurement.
{"formula": "SiC", "space_group": "F-43m", "property": "point defect", "of": {"defect": "Re on Si's site"}, "method": {"name": "DD-RSH-CAM supercell at one k-point, with the atoms relaxed from where r²SCAN left them after a search in PBEsol, and corrected for its size, with r²SCAN's changes of energy in a larger supercell of 144 atoms", "program": "VASP 6.6.1, with our DFT code for the band gap and the permittivities, and pydefect 0.10.1 for the correction", "known_error": "Only four levels of V to Ni in semiconductors were checked, which were 0.5 eV from measured ones on average and up to 1.2; those tests had no larger supercell, no relaxation in the hybrid and no 4d or 5d guest. This method failed a later check on impurities of many sorts, though it would have passed without the cases in Ge. It missed 6 of 24 measured levels, and we allowed at most a fifth. With each missed one put at a band edge, it was off by 19% of the gap on average, and a guess of mid-gap by 28%. That leaves out 82 more, which it hadn't settled or hadn't been run for. Of the 17 in hosts other than Ge it missed 3, and was off by 14%, against that guess's 25%."}, "notes": ["Each charge's spin was chosen at a k-point that splits degenerate levels, and in PBEsol unless another came close there, so a higher one may be the true one. Only the nearest neighbours are listed, so longer bonds may be left out.", "Spin–orbit coupling is left out, though it is strong in the 5d shell of Re, so any level or spin that involves that shell is less sure.", "The remaining notes are on the crystal's structure and ground state.", "The gap in r²SCAN is typically 20 to 30% too narrow, by our tests."], "caution": "Some of these results are doubtful; see the notes after them.", "structure": {"cell": {"a": 4.356}, "sites": [["Si", "4a", 0, 0, 0], ["C", "4c", 0.25, 0.25, 0.25]], "relaxed_in": "r²SCAN", "starting_structure": "a measured one from the Crystallography Open Database"}, "values": {"host_band_gap_eV": 2.46, "stable_charges": [2, 1, 0], "transition_levels": [{"charges": "+2/+1", "above_valence_band_eV": 0.28, "below_conduction_band_eV": 2.18}, {"charges": "+1/0", "above_valence_band_eV": 2.2, "below_conduction_band_eV": 0.25}], "capture_of_a_carrier": {"charge_before": 2, "captures": "electron", "zero_phonon_line_eV": 2.18, "relaxation_energy_eV": 0.35, "mean_phonon_energy_meV": 98, "huang_rhys_factor": 3.5, "classical_barrier_to_nonradiative_capture_eV": 2.4, "emission_peak_if_radiative_eV": 1.83, "emission_width_at_300_K_eV": 0.45}}, "ground_state": {"method": "r²SCAN", "program": "our DFT code", "energy_above_hull_meV_per_atom": 0, "magnetic_order": "none"}, "notes_on_the_results": {"notes": ["Charges from +3 to −3 were calculated, in a supercell of 72 atoms whose images lie 9.7 Å apart. There, at one mean-value k-point, away from Γ, VASP relaxed 26 defect structures with PBEsol, and then, with r²SCAN, the best at each charge that the defect held. A relaxation stops, often at its first step in the second functional, once it is predicted to gain under 4 meV more in the first or 8 meV in the second, and that gain is counted. One that runs out of steps may have up to 50 meV left. The size correction (after Kumagai and Oba) uses a static permittivity of 9.8.", "VASP then relaxed the perfect cell and seven of the defect's structures in DD-RSH-CAM, on the same lattice. The perfect cell's atoms hardly moved. The valence-band top is the perfect cell's highest level, moved by r²SCAN's step from its k-point to the true top, and the gap of 2.5 eV is DD-RSH-CAM's by our DFT code. DD-RSH-CAM's share of exact exchange falls from 100% at short range to 15% at long range, which is the inverse of the crystal's electronic permittivity, and is half way between at 0.3 Å.", "With r²SCAN, VASP also relaxed the states that are stable or nearly so in a larger supercell, of 144 atoms whose images lie 12.7 Å apart, and corrected them likewise. That changed their energies by −0.24 eV at +3, −0.10 eV at +2, −0.02 eV at +1 and +0.07 eV at 0. DD-RSH-CAM wasn't run in that cell, and its energies at those charges are given the same changes. A still larger cell might move a level by up to as much again, either way.", "As the Fermi level rises through the gap, the defect's charge goes from +2 to +1, then 0. (+2/+1) lies 0.28 eV above the valence-band top and 2.18 eV below the conduction-band bottom. (+1/0) lies 2.20 eV above the valence-band top and 0.25 eV below the conduction-band bottom. No negative state was found to be stable in the gap (though the crossing (0/−1) lies only 0.38 eV inside the conduction band).", "Counting from the valence-band top, the study from r²SCAN's energies, in HSE06's gap of 2.2 eV, has (+3/+2) at 0.08 eV; (+2/+1) at 0.48 eV; (+1/0) at 2.23 eV. That puts (+3/+2) 2.15 eV, (+2/+1) 1.75 eV and (+1/0) 0.00 eV below HSE06's conduction-band bottom.", "At a charge of +2, with one unpaired electron and 80% of the atoms' spin on one Re, it has 4 C at 1.94 Å, where Si had 4 C at 1.89 Å. At a charge of +1, with two unpaired electrons and 84% of the atoms' spin on one Re, it has 4 C at 1.98 Å, where Si had 4 C at 1.89 Å. At a charge of 0, with one unpaired electron and 84% of the atoms' spin on one Re, it has 4 C at 1.98 to 2.02 Å, where Si had 4 C at 1.89 Å.", "The defect's own relaxation in DD-RSH-CAM gained 0.02 eV at +3, 0.01 eV at +2, 0.00 eV at +1, 0.02 eV at 0, 0.02 eV at −1, 0.02 eV at −2 and 0.03 eV at −3.", "At a charge of +2 the defect can capture an electron from the conduction-band bottom, which frees 2.18 eV. The atoms then move, by 0.6 amu^½ Å in mass-weighted distance, and give 0.35 eV to phonons, so the emission peaks at 1.83 eV. Of that relaxation, 0.10 eV is the correction for the cell's size, mostly for the ions' polarisation beyond it. The motion and its forces are only those within the cell. By the forces that set off that motion, the phonons' mean energy is 98 meV, and so the Huang–Rhys factor is 3.5. That makes the band 0.44 eV wide at half its height in the cold, and 0.45 eV at 300 K. The two states' parabolas cross 2.4 eV up, which is the classical barrier to capture without light. Any error in DD-RSH-CAM's gap passes into these energies. Stiff modes rule the phonons' mean energy, so the Huang–Rhys factor is a lower bound. This isn't the light of a transition within Re's own d or f shells, which wasn't calculated. This hybrid's light wasn't checked against measurement.", "Where Re has a partly filled d or f shell, its levels are less sure, since its starting structures and spins come from semilocal functionals, and a hybrid too can misplace such a shell. That near the valence-band top, and at so high a charge, (+2/+1) may not lie in the gap at all, given the error of the correction for the cell's size.", "The functionals r²SCAN and DD-RSH-CAM agree that this defect can turn positive (a donor level), but not on its charges: in r²SCAN it is stable at a charge of +3, +2, +1 and 0; in DD-RSH-CAM at +2, +1 and 0. A level counts here however deep it is, and needn't dope the crystal. The defect has no settled list of charges in HSE06. Of the levels that can be compared, (+2/+1) differs most: r²SCAN and DD-RSH-CAM put it 22% and 11% of the way up their gaps, and differ by 11% of the gap. Levels that aren't settled in HSE06 are left out of this comparison, and the functionals may differ more on those. These results aren't independent: each hybrid starts from r²SCAN's structures and spins and tries no other charge, and r²SCAN takes HSE06's band edges.", "Across a series of dopants on Si's site in this crystal, r²SCAN, HSE06 and DD-RSH-CAM mostly agree on the trend of the levels that all three give as values. Among 16 dopants, 63 pairs of those levels have the same charges and lie at least 5% of the gap apart in some functional, and all three put 58 of these pairs in the same order. That leaves out any level that one of them doesn't settle, on which they may agree less. On whether a dopant can turn positive, negative, both or neither anywhere in the gap, they agree for 14 of the 20 whose stable charges all three give."]}, "run_times": {"this_property": ["Our DFT code, r²SCAN DFPT permittivity and Born charges with their ground state (2 atoms, 432 k-points, further k-points of its own for the field's response): 5 s on 4 vCPUs (Intel Xeon Platinum 8488C).", "Our DFT code, RPA@r²SCAN dielectric matrix at one q-point with its ground state (2 atoms, 16 k-points, 186 empty bands, 150 eV screening cutoff): 2 s on 4 vCPUs (Intel Xeon).", "Our DFT code, DD-RSH-CAM single point (2 atoms, 432 k-points): 3 s on 16 vCPUs (AMD EPYC).", "Our DFT code, DD-RSH-CAM's screened stand-in single point with band energies (2 atoms, 432 k-points, bands at 1 k-point): 5 s on 16 vCPUs (AMD EPYC).", "Our DFT code, r²SCAN single point (2 atoms, 432 k-points): 3 s on 4 vCPUs (AMD EPYC).", "Our DFT code, HSE06 single point with band energies (2 atoms, 432 k-points, bands at 1 k-point): 4 s on 16 vCPUs (AMD EPYC).", "Our DFT code, r²SCAN single point with band energies (2 atoms, 10×10×10 k-mesh, bands at 4 k-points): 3 s on 4 vCPUs (AMD EPYC).", "Our DFT code, r²SCAN DFPT Γ-point phonons, permittivity and Born charges with their ground state (2 atoms, 432 k-points, further k-points of its own for the field's response): 5 s on 4 vCPUs (AMD EPYC).", "pydefect, finite-size charge corrections, 43 runs: 1 to 3 s each on 4 vCPUs (AMD EPYC), summing to 1.7 min.", "Its runs, timed or not, include those on the perfect crystal, and the semilocal search for the defect's structures."]}}